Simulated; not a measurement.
{"formula": "NaLiRuCl6", "space_group": "P-31c", "property": "band gap", "method": {"name": "HSE06, without phonons or spin–orbit coupling", "program": "dft", "known_error": "In our one test on a magnet of a 4d or 5d metal HSE06's gap was about 2 eV wider than the measured one, and in 44 magnetic insulators of 3d metals it missed by 0.7 eV on average."}, "notes": ["Whether the gap is direct is judged in the zone of the magnetic cell, which is twice as large as the crystal's primitive cell and folds its bands.", "The remaining notes are on the crystal's structure and ground state.", "r²SCAN can choose the wrong magnetic order, or give one to a crystal that really has none."], "caution": "The crystal's structure or ground state is in some doubt; see the notes after the results.", "values": {"band_gap_eV": 1.74, "gap_type": "direct", "least_direct_gap_eV": 1.74}, "structure": {"cell": {"a": 6.315, "c": 11.975}, "sites": [["Na", "2b", 0, 0, 0], ["Li", "2c", "1/3", "2/3", 0.25], ["Ru", "2d", "2/3", "1/3", 0.25], ["Cl", "12i", 0.0233, 0.3717, 0.6373]], "relaxed_in": "r²SCAN", "starting_structure": "a calculated one from the Alexandria database"}, "ground_state": {"method": "r²SCAN", "program": "dft", "energy_above_hull_meV_per_atom": 15, "band_gap_eV": 0.43, "magnetic_order": "antiferromagnetic"}, "notes_on_the_results": {"notes": ["The remaining notes are on the crystal's structure and ground state.", "A distortion to a lower symmetry strains the crystal by up to 0.3% and shifts atoms by up to 0.02 Å, which is averaged out in the structure that is given.", "The ground state leaves out spin–orbit coupling, which is strong on Ru, and can change or remove the moments, and with them the order and any gap."]}, "run_times": {"this_property": ["HSE06 single point with band energies (36 atoms, 12 k-points, bands at 6 k-points, spin-polarised): 2.0 min on 32 vCPUs (Intel Xeon)."]}}